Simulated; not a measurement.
{"film": "amorphous InGaZnO₄ (cooled at 3 K/ps)", "defect": "none", "method": "Plane-wave PAW DFT in VASP 6.6.1, with the potentials In_d, Ga_d_GW, Zn, O and H, at 450 eV, in a periodic amorphous cell of about 72 metal atoms, made self-consistent at the one k-point (¼, ¼, ¼). Each run begins with a rough one in PBEsol, which in a charged cell gives a BRMIX warning, as it starts from neutral atoms. Every run is a single point at a structure that r²SCAN relaxed in our DFT code, in a cell that a learned potential had quenched. r²SCAN and LAK are meta-GGAs, and HSE06 is a screened hybrid. A quadrupole coupling, as NMR sees it, is C_Q = eQV_zz/h, where V_zz is the largest principal value in size of the electric field gradient at the nucleus, with the atoms at rest and no spin. η is that tensor's asymmetry, from 0 to 1, and near 1 the sign of C_Q means little. Q is 2.85783 for ²H, −25.58 for ¹⁷O, 772 for ¹¹⁵In, 107 for ⁷¹Ga and 122 for ⁶⁷Zn, in mb (Pyykkö, Mol. Phys. 116, 1328, 2018), the last good to 8%. The cores are frozen, so their polarisation is left out. Semicore r²SCAN frees the s and p shells under the metals' d shells, with their _sv_GW potentials at 520 eV. In, Ga and Zn count as bonded to O within 2.65, 2.35 and 2.5 Å, and to H within 2.45, 2.2 and 2.25, and H to O within 1.3.", "film's_making": "The film is modelled by 8 cubic, periodic and stoichiometric cells of 168 atoms, with no surface and no hydrogen of their own. A learned potential cooled each from a melt, at 3 K/ps from 1,900 to 700 K, at no pressure. r²SCAN relaxed the cells to zero pressure, though a cube keeps a shear stress of about 1 GPa, and aged them: it put a vacancy (neutral, and +2) or a proton at each O, or a hydride beside each metal atom, relaxed, undid that and relaxed again, and kept any form that was over 0.04 eV lower with no O–O or metal–metal bond. A wider search can still find lower ones. A sputtered or ALD film isn't made so, and its structure may differ.", "known_errors": "Against PySCF's r²SCAN with all electrons in 11 small molecules, the gradients at In, Ga and Zn were on average 10 to 12% too small with the usual potentials, and 2 to 4% with semicore ones, which free the next s and p shells. With either they were about 4% too small at O, and 3% too large at H. In four cells of amorphous InGaZnO₄, semicore potentials raised In's by 10%, Ga's by 9% and Zn's by 4%. No value here is corrected for that. In five defects' cells with the usual potentials, a cutoff of 600 eV or four k-points moved an element's in r²SCAN by under 1% on average. No larger cell was tried, and no second code has repeated a film.", "lab_check": "Against seven measured couplings of Zn, Ga and O in crystalline oxides and hydroxides, r²SCAN's median miss was 20%, which misses our bar of 15%, LAK's 20% and HSE06's 18%. r²SCAN's were 20 to 26% too small at three Ga, 43% at the one Zn, and up to 17% too large at three O. With semicore potentials, which we tried afterwards, its median miss was 18%. We found none at In or H, or in a film.", "series": "Quadrupole couplings: perfect cells of amorphous InGaZnO₄ (cooled at 3 K/ps)", "cell": {"name": "cell 5", "atoms": "In24 Ga24 Zn24 O96", "side_Å": 12.88, "film's_density_g/cm³": 5.88}, "¹¹⁵In": {"columns": "the atom (and its neighbours), its shortest and longest bonds in Å, C_Q in MHz in r²SCAN, LAK, HSE06 and semicore r²SCAN, and η in r²SCAN", "rows": ["0 (5 O) 2.07 2.21 276 273 290 300 0.73", "1 (5 O) 2.02 2.26 193 192 204 -206 0.96", "2 (6 O) 2.09 2.32 145 142 153 158 0.68", "3 (5 O) 2.07 2.35 185 183 193 205 0.23", "4 (6 O) 2.12 2.30 112 111 117 121 0.55", "5 (6 O) 2.10 2.23 -142 -139 -150 -148 0.55", "6 (5 O) 2.06 2.34 388 383 408 420 0.38", "7 (5 O) 2.06 2.31 198 195 209 229 0.38", "8 (6 O) 2.04 2.43 -288 -288 -303 -306 0.34", "9 (5 O) 2.06 2.31 319 317 338 345 0.47", "10 (6 O) 2.11 2.51 265 263 280 290 0.74", "11 (6 O) 2.14 2.27 173 170 183 196 0.61", "12 (5 O) 2.05 2.35 -299 -294 -315 -317 0.64", "13 (5 O) 2.02 2.26 -72 -71 -76 -80 0.97", "14 (6 O) 2.09 2.34 -108 -107 -114 117 1.00", "15 (5 O) 2.09 2.31 -144 -142 -151 -154 0.71", "16 (5 O) 2.10 2.20 -131 -129 -139 -152 0.56", "17 (5 O) 2.04 2.28 -224 -222 -238 -235 0.77", "18 (6 O) 2.06 2.30 -169 -168 -178 -169 0.77", "19 (4 O) 2.03 2.18 -273 -270 -290 -287 0.70", "20 (5 O) 2.10 2.27 129 127 136 149 0.98", "21 (6 O) 2.08 2.41 240 237 251 251 0.60", "22 (5 O) 2.03 2.27 155 153 164 160 0.27", "23 (5 O) 2.05 2.22 411 404 430 455 0.34"], "mean_size_of_C_Q_MHz": {"all": {"r²SCAN": 210, "LAK": 207, "HSE06": 221, "semicore r²SCAN": 227}, "the 14 with 5 O": {"r²SCAN": 223, "LAK": 220, "HSE06": 235, "semicore r²SCAN": 243}, "the 9 with 6 O": {"r²SCAN": 182, "LAK": 180, "HSE06": 192, "semicore r²SCAN": 195}}}, "⁷¹Ga": {"columns": "the atom (and its neighbours), its shortest and longest bonds in Å, C_Q in MHz in r²SCAN, LAK, HSE06 and semicore r²SCAN, and η in r²SCAN", "rows": ["24 (4 O) 1.82 1.87 -10.0 -10.0 -10.5 -10.4 0.26", "25 (4 O) 1.80 1.87 17.5 17.4 18.1 18.4 0.56", "26 (4 O) 1.82 1.86 5.8 5.8 5.9 6.4 0.71", "27 (4 O) 1.80 1.89 16.3 16.4 17.1 17.5 0.72", "28 (4 O) 1.85 1.89 -9.9 -10.1 -10.5 -11.0 0.63", "29 (4 O) 1.85 1.89 21.6 21.6 22.4 23.6 0.69", "30 (4 O) 1.83 1.86 -10.3 -10.3 -10.8 11.5 0.98", "31 (4 O) 1.83 1.89 -15.8 -15.8 -16.4 -16.7 0.83", "32 (4 O) 1.82 1.90 18.6 18.5 19.4 20.1 0.66", "33 (4 O) 1.83 1.88 12.3 12.2 12.7 13.5 0.76", "34 (4 O) 1.81 1.88 18.6 18.5 19.3 20.0 0.23", "35 (4 O) 1.79 1.92 -25.4 -25.5 -26.7 -27.9 0.92", "36 (4 O) 1.80 1.88 -10.7 -10.7 -11.1 -12.0 0.97", "37 (4 O) 1.81 1.88 -17.2 -17.2 -18.1 -18.7 0.56", "38 (4 O) 1.79 1.89 -20.1 -20.1 -21.2 -21.9 0.88", "39 (4 O) 1.79 1.87 21.7 21.5 22.5 23.2 0.55", "40 (4 O) 1.84 1.90 17.6 17.8 18.4 19.4 0.57", "41 (6 O) 1.95 2.05 -7.5 -7.5 -7.7 -7.9 0.91", "42 (4 O) 1.86 1.97 27.4 27.5 -28.4 -30.1 0.98", "43 (5 O) 1.85 2.04 11.0 10.9 11.1 12.5 0.85", "44 (4 O) 1.82 1.88 12.1 12.1 12.7 13.2 0.77", "45 (5 O) 1.83 2.18 12.4 12.5 12.6 13.9 0.10", "46 (5 O) 1.85 2.13 25.7 25.9 26.7 27.8 0.80", "47 (5 O) 1.85 2.12 -8.6 -8.7 -8.9 -9.2 0.74"], "mean_size_of_C_Q_MHz": {"all": {"r²SCAN": 15.6, "LAK": 15.6, "HSE06": 16.2, "semicore r²SCAN": 17.0}, "the 19 with 4 O": {"r²SCAN": 16.3, "LAK": 16.3, "HSE06": 17.0, "semicore r²SCAN": 17.7}, "the 4 with 5 O": {"r²SCAN": 14.4, "LAK": 14.5, "HSE06": 14.8, "semicore r²SCAN": 15.9}}}, "⁶⁷Zn": {"columns": "the atom (and its neighbours), its shortest and longest bonds in Å, C_Q in MHz in r²SCAN, LAK, HSE06 and semicore r²SCAN, and η in r²SCAN", "rows": ["48 (4 O) 1.97 2.03 27.9 28.5 28.2 29.4 0.34", "49 (4 O) 1.92 2.06 24.7 25.2 25.2 25.2 0.35", "50 (4 O) 1.91 2.10 -24.4 -24.8 -25.5 -26.1 0.53", "51 (4 O) 1.87 2.04 -21.4 -21.7 -22.6 -22.3 0.64", "52 (4 O) 1.87 2.12 28.8 29.4 29.3 30.7 0.75", "53 (5 O) 1.93 2.21 -17.9 -18.3 -18.5 -18.3 0.11", "54 (5 O) 1.91 2.49 24.2 24.8 25.0 24.2 0.24", "55 (4 O) 1.89 2.04 17.6 18.0 17.9 18.6 0.86", "56 (4 O) 1.95 2.06 13.6 13.8 13.7 14.6 0.91", "57 (5 O) 1.95 2.31 -15.4 -15.8 -15.8 -16.3 0.35", "58 (4 O) 1.85 2.08 -27.3 -27.6 -28.7 -27.4 0.70", "59 (4 O) 1.90 2.06 -17.1 -17.3 -17.6 -17.7 0.82", "60 (5 O) 2.00 2.40 -22.1 -22.7 -22.8 -22.9 0.71", "61 (4 O) 1.92 1.95 12.3 12.4 12.4 12.6 0.54", "62 (5 O) 1.96 2.30 -20.1 20.5 -21.0 21.4 0.99", "63 (4 O) 1.85 2.09 26.4 26.8 26.8 26.6 0.58", "64 (5 O) 1.93 2.25 -6.1 -6.2 -6.6 -5.9 0.15", "65 (5 O) 1.89 2.33 -31.3 -31.9 -32.6 -31.8 0.45", "66 (5 O) 1.94 2.32 -14.9 -15.2 -15.4 -15.4 0.47", "67 (5 O) 1.96 2.36 27.2 27.8 27.4 28.2 0.28", "68 (4 O) 1.90 2.17 27.1 27.7 27.6 27.5 0.52", "69 (4 O) 1.90 2.13 -30.1 -30.2 -31.7 -30.6 0.47", "70 (4 O) 1.90 2.08 -19.5 -19.7 -20.3 -19.9 0.66", "71 (4 O) 1.87 2.08 -27.3 -27.6 -28.8 -27.8 0.76"], "mean_size_of_C_Q_MHz": {"all": {"r²SCAN": 21.9, "LAK": 22.2, "HSE06": 22.5, "semicore r²SCAN": 22.6}, "the 15 with 4 O": {"r²SCAN": 23.0, "LAK": 23.4, "HSE06": 23.7, "semicore r²SCAN": 23.8}, "the 9 with 5 O": {"r²SCAN": 19.9, "LAK": 20.4, "HSE06": 20.6, "semicore r²SCAN": 20.5}}}, "¹⁷O": {"columns": "the atom (and its neighbours), its shortest and longest bonds in Å, C_Q in MHz in r²SCAN, LAK, HSE06 and semicore r²SCAN, and η in r²SCAN", "rows": ["72 (In3Zn) 1.95 2.21 -1.84 -1.73 -1.87 -1.84 0.56", "73 (In2GaZn) 1.93 2.24 -1.95 1.88 -2.05 -1.96 0.96", "74 (In2Ga) 1.83 2.12 3.90 3.54 4.16 3.90 0.37", "75 (In3Ga) 1.88 2.31 2.79 2.68 2.86 2.79 0.71", "76 (In2Ga) 1.87 2.19 5.68 5.24 5.96 5.69 0.35", "77 (InGaZn) 1.87 2.09 2.86 2.62 3.04 2.86 0.80", "78 (InGaZn) 1.82 2.09 5.73 5.36 5.90 5.73 0.55", "79 (In2Zn2) 1.94 2.27 2.44 2.28 2.58 2.43 0.73", "80 (In2GaZn) 2.04 2.19 -2.66 2.50 -2.79 -2.66 0.98", "81 (Ga2Zn) 1.84 1.95 5.84 5.50 6.01 5.86 0.51", "82 (In2GaZn) 1.90 2.31 3.03 2.82 3.21 3.04 0.90", "83 (Ga2Zn) 1.83 1.90 4.93 4.58 5.13 4.95 0.77", "84 (InGa2) 1.85 2.10 3.13 2.93 3.31 3.13 0.36", "85 (In2GaZn) 1.88 2.32 -3.53 -3.39 -3.66 -3.53 0.90", "86 (InZn2) 1.87 2.09 4.89 4.58 5.07 4.88 0.10", "87 (InGa2) 1.84 2.28 4.50 4.20 4.72 4.51 0.40", "88 (InGaZn) 1.80 2.06 4.53 4.13 4.79 4.54 0.65", "89 (GaZn3) 1.85 2.12 -3.46 -3.18 -3.65 -3.47 0.32", "90 (Ga2Zn) 1.84 1.97 -4.96 -4.71 -5.13 -4.98 0.71", "91 (InGaZn) 1.87 2.12 4.18 4.02 4.28 4.19 0.85", "92 (InGaZn) 1.80 2.02 5.47 5.06 5.70 5.48 0.25", "93 (In2GaZn) 1.93 2.27 -2.11 -2.02 -2.20 -2.12 0.40", "94 (In2Zn2) 2.03 2.21 3.20 2.98 3.37 3.19 0.40", "95 (InGaZn) 1.81 2.09 5.03 4.66 5.23 5.04 0.14", "96 (In3) 2.06 2.14 4.65 4.23 4.96 4.64 0.59", "97 (Ga2Zn2) 1.86 2.10 3.47 3.30 3.58 3.47 0.80", "98 (In2GaZn) 1.91 2.29 -3.60 -3.41 -3.76 -3.58 0.48", "99 (InGaZn) 1.86 2.10 2.76 2.57 2.88 2.77 0.08", "100 (InGa2Zn) 1.90 2.36 4.79 4.57 4.93 4.79 0.87", "101 (InGa2) 1.85 2.19 5.42 5.13 5.61 5.43 0.56", "102 (InGaZn) 1.88 2.11 3.47 3.28 3.61 3.47 0.56", "103 (InGaZn) 1.89 2.07 4.60 4.33 4.76 4.60 0.48", "104 (Ga2Zn2) 1.89 2.30 3.42 3.29 3.50 3.42 0.30", "105 (InGaZn) 1.86 2.05 4.63 4.44 4.75 4.62 0.44", "106 (Ga2Zn) 1.86 2.04 -4.55 -4.36 -4.69 -4.56 0.54", "107 (InGaZn2) 1.89 2.08 3.49 3.38 3.59 3.49 0.42", "108 (InGaZn) 1.82 2.10 3.58 3.38 3.71 3.57 0.62", "109 (In2Zn) 1.93 2.14 4.24 3.84 4.54 4.24 0.33", "110 (InZn4) 1.96 2.40 -2.10 -2.02 -2.19 -2.09 0.78", "111 (In3Zn) 2.11 2.49 4.98 4.69 5.24 4.97 0.20", "112 (In2GaZn) 1.96 2.26 2.05 -1.94 -2.14 -2.02 0.99", "113 (In3Ga) 2.01 2.35 -2.22 -2.10 -2.32 -2.21 0.84", "114 (Ga3) 1.85 1.89 5.45 5.09 5.67 5.47 0.31", "115 (In2Zn) 1.85 2.10 4.32 3.96 4.57 4.32 0.31", "116 (In2Zn2) 2.04 2.17 3.34 3.10 3.51 3.33 0.57", "117 (In2Zn2) 1.85 2.41 2.52 2.39 2.58 2.53 0.56", "118 (InGa2) 1.88 2.14 3.42 3.18 3.62 3.44 0.52", "119 (InGaZn2) 1.82 2.32 4.03 3.89 4.13 4.02 0.55", "120 (InGaZn2) 1.82 2.31 3.34 3.21 3.43 3.34 0.45", "121 (In3Zn) 2.13 2.20 -2.80 -2.60 -3.03 -2.77 0.47", "122 (InGa2) 1.87 2.07 5.24 4.89 5.45 5.25 0.52", "123 (In2GaZn) 1.89 2.43 3.11 2.95 3.23 3.10 0.30", "124 (InZn3) 1.93 2.15 -2.96 -2.80 -3.13 -2.94 0.35", "125 (InZn3) 2.03 2.33 -2.26 -2.13 -2.41 -2.26 0.84", "126 (InGaZn2) 1.88 2.29 -2.34 -2.29 -2.39 -2.34 0.65", "127 (In2Zn) 1.87 2.04 4.56 4.20 4.76 4.57 0.20", "128 (InGaZn) 1.88 2.12 4.15 3.92 4.31 4.14 0.43", "129 (In3Ga) 1.89 2.30 -2.04 -1.97 -2.09 -2.04 0.58", "130 (GaZn2) 1.85 2.07 4.73 4.48 4.86 4.72 0.33", "131 (InGaZn) 1.83 2.02 5.22 4.74 5.51 5.22 0.31", "132 (Ga2Zn2) 1.85 2.13 -3.44 -3.23 -3.61 -3.46 0.50", "133 (InGaZn2) 1.89 2.17 -2.59 -2.52 -2.72 -2.61 0.33", "134 (In4) 2.15 2.35 2.99 2.74 3.18 2.98 0.35", "135 (InGaZn) 1.82 2.12 3.77 3.45 3.98 3.77 0.19", "136 (Zn4) 1.89 2.10 -1.68 -1.67 -1.69 -1.67 0.72", "137 (In3Ga) 1.85 2.29 3.00 2.90 3.08 2.99 0.75", "138 (InGa2) 1.85 2.19 5.68 5.32 5.93 5.70 0.38", "139 (In2GaZn) 1.94 2.35 2.42 2.36 2.44 2.41 0.70", "140 (InGaZn) 1.85 2.22 3.71 3.47 3.82 3.71 0.40", "141 (InGaZn) 1.83 2.06 5.02 4.63 5.29 5.02 0.46", "142 (InZn3) 2.00 2.18 2.56 2.38 2.68 2.56 0.51", "143 (In2Zn2) 2.00 2.15 -4.37 -4.14 -4.63 -4.37 0.53", "144 (In3Ga) 1.98 2.34 -2.76 -2.61 -2.89 -2.74 0.57", "145 (GaZn2) 1.81 2.04 4.36 4.07 4.51 4.36 0.25", "146 (InGaZn2) 1.84 2.20 -2.14 -1.99 -2.32 -2.16 0.19", "147 (Ga2Zn) 1.82 1.95 5.08 4.64 5.29 5.10 0.32", "148 (InGa2) 1.81 2.15 5.17 4.82 5.39 5.18 0.48", "149 (Ga2Zn) 1.80 1.98 4.32 -4.03 4.49 4.34 0.98", "150 (In3) 2.09 2.12 4.52 4.11 4.77 4.53 0.61", "151 (In2Zn2) 2.00 2.25 2.54 2.38 2.65 2.53 0.75", "152 (In3Ga) 1.89 2.31 2.97 2.75 3.09 2.95 0.47", "153 (In2Ga) 1.83 2.23 5.30 4.82 5.57 5.31 0.47", "154 (Ga2Zn) 1.82 1.99 4.26 3.87 4.49 4.27 0.54", "155 (InGaZn) 1.86 2.15 3.38 3.20 3.48 3.38 0.63", "156 (InGa2) 1.84 2.15 1.98 1.80 2.12 1.98 0.87", "157 (InGa2) 1.79 2.23 5.45 5.10 5.67 5.47 0.52", "158 (InGaZn2) 1.83 2.13 2.45 -2.25 2.60 2.46 0.94", "159 (InGaZn2) 1.86 2.22 1.91 1.80 2.04 1.93 0.57", "160 (InGa2Zn) 1.83 2.28 -3.90 -3.67 -4.07 -3.92 0.50", "161 (In2Ga) 1.85 2.14 5.31 4.87 5.59 5.32 0.93", "162 (GaZn2) 1.79 1.95 4.78 4.42 4.93 4.78 0.63", "163 (In2Ga2) 1.86 2.16 -3.03 -2.91 -3.12 -3.03 0.49", "164 (InGaZn) 1.79 2.15 5.48 5.06 5.71 5.48 0.07", "165 (InGa2) 1.88 2.10 5.97 5.59 6.21 5.98 0.37", "166 (Ga3) 1.86 2.05 3.41 3.15 3.46 3.42 0.62", "167 (In2GaZn) 1.88 2.51 -2.16 -2.02 -2.29 -2.17 0.70"], "mean_size_of_C_Q_MHz": {"all": {"r²SCAN": 3.75, "LAK": 3.51, "HSE06": 3.92, "semicore r²SCAN": 3.76}, "the 50 with 3 metals": {"r²SCAN": 4.55, "LAK": 4.23, "HSE06": 4.75, "semicore r²SCAN": 4.56}, "the 45 with 4 metals": {"r²SCAN": 2.9, "LAK": 2.75, "HSE06": 3.03, "semicore r²SCAN": 2.9}}}, "run_times": ["r²SCAN ground state, with core levels and field gradients, in VASP (168 atoms): 863 s on 16 vCPUs (AMD EPYC).", "LAK ground state, with core levels and field gradients, in VASP (168 atoms): 1,425 s on 16 vCPUs (Intel Xeon).", "HSE06 ground state, with core levels and field gradients, in VASP (168 atoms): 4,230 s on 16 vCPUs (Intel Xeon).", "semicore r²SCAN ground state, with core levels and field gradients, in VASP (168 atoms): 2,317 s on 16 vCPUs (Intel Xeon)."]}